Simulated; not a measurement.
{"reaction": "Cr(C2H4)(CO)5 → Cr(C2H4)(CO)4 + CO", "what": "Loss of CO from pentacarbonyl(ethylene)chromium as a neutral molecule, in the gas", "ligands": {"C2H4": "ethylene", "CO": "carbonyl"}, "about": "Each species is calculated as one uncharged molecule in vacuum, in its lowest form found, whatever its form in a real solid, liquid or vapour. Molecules are chosen to fill series, and some have never been made.", "series": ["Loss of CO from M(C2H4)(CO)5 as a neutral molecule, in the gas", "Loss of CO from Cr(CO)5Z (Z neutral) as a neutral molecule, in the gas"], "method": {"program": "The DFT code, in Gaussian basis sets, with all electrons and scalar relativity (X2C).", "structures": "Shapes, conformers and spins were searched with the learned potential OrbMol-v2. The lowest few of each spin were then relaxed in PBE0-D3(BJ), which also gave the harmonic vibrations. That used x2c-TZVPPall on C and H, and the energies' basis on other atoms.", "energies": "Single points on those structures, each with a search for lower electronic states, in x2c-TZVPPall (quadruple zeta from K on) with added diffuse functions, and with no counterpoise correction. Open shells are unrestricted, and so is a singlet where that lowers it. Each species has the spin that is lowest in ωB97M-V, which is the main method. ωB97M(2) is a double hybrid. Its second-order term can fail badly for a partly filled d shell, above all in the first row.", "CCSD(T)": "On restricted Hartree–Fock orbitals, in x2c-TZVPPall, plus MP2's change on going to x2c-QZVPPall with added diffuse functions. Hf to Hg instead have cc-pwCVTZ-PP and cc-pwCVQZ-PP, with core potentials. The valence is correlated, with any shells just under it, and the rest is frozen. It isn't extrapolated to a complete basis.", "thermal_terms": "An ideal gas at 1 bar, of rigid rotors with PBE0-D3(BJ)'s unscaled harmonic vibrations. The entropy of modes under about 100 cm⁻¹ is damped by Grimme's formula. Only one conformer counts, so entropies and free energies of floppy molecules are rough. All the methods share these terms, and the spin–orbit shift.", "charges_and_bond_orders": "Intrinsic charges and spin populations come from the DFT code's own form of intrinsic atomic orbitals, and bond orders are Wiberg–Mayer indices in similar orbitals.", "spin_orbit_coupling": "Only degenerate radicals' first-order lowering is counted, from their PBE0 orbitals, or for a free atom from the DFT code's built-in PBE atom."}, "check_against_measurements": "On 25 measured binding enthalpies of neutral ligands (mostly CO on transition metals, and amines and ethers on group 13), ωB97M-V is off by a mean of 13 kJ/mol (12%), and misses the marks that were set beforehand. Its changes between like molecules are 52% off, and 23 of the 27 clear ones have the right sign. The other methods' mean errors are PBE0-D3(BJ) 14% (a miss), r²SCAN-D4 17% (a miss), ωB97M(2) 27% (a miss), CCSD(T) 9.9% on 18. CCSD(T)'s leaves out 2 cases with a free Cu atom or opposed spins, withheld by a rule made after this check showed that such values can be far off.", "check_of_the_search": "Of 139 random reactions that were searched again, with 2.5 times the effort and other random starts, 0 of 263 species and 2 of 32 saddles came out over 4 kJ/mol lower. The largest fall in a barrier was 41 kJ/mol (13%). The reaction enthalpies moved by a mean of 0.1 kJ/mol (0.04%). That leaves out 1 whose repeat hadn't ended.", "doubts": ["Some of these results are doubtful; see the notes after them."], "products_less_reactants": {"enthalpy_at_298_K_kJ_per_mol": {"ωB97M-V": 129.6, "PBE0-D3(BJ)": 143.6, "r²SCAN-D4": 153.4, "ωB97M(2)": 155.0, "CCSD(T)": 142.1}, "agreement": "The 5 values agree on its sign. They span 25 kJ/mol, or 20% of ωB97M-V's.", "its_parts_kJ_per_mol": {"ωB97M-V electronic energy": 138.2, "spin–orbit shift": 0.0, "PBE0-D3(BJ) zero-point energy": -11.5, "heating to 298 K": 3.0}, "PBE0-D3(BJ)_entropy_at_298_K_J_per_mol_K": 163, "ωB97M-V_Gibbs_energy_at_1_bar_kJ_per_mol": {"298 K": 81, "500 K": 47, "700 K": 13}, "D3(BJ)_dispersion's_part_of_PBE0's_value_kJ_per_mol": 7.7}, "the_broken_bond_in_PBE0-D3(BJ)": {"ligand": "CO", "distances_Å": {"Cr–C": 1.887}, "bond_order": 0.79, "relaxed_force_constant_N_per_m": 230, "ligand's_intrinsic_charge_e": -0.08, "ligand's_Bader_charge_e": -0.22, "electronic_energy_to_part_the_unrelaxed_fragments_kJ_per_mol": 177, "their_relaxation_afterwards_kJ_per_mol": {"the rest": -24, "the ligand": -1}}, "ceilings_on_the_rate": {"method": "A rough ceiling, as no path was searched: the equilibrium constant, times the rate at which the two products would rejoin if every collision of hard spheres 5 Å across did so, and at most kT/h. A barrier to rejoining, a change of spin or the need to line up makes the real rate lower, perhaps by powers of ten. It's the forward rate alone, in the high-pressure limit, so a small molecule at a reactor's pressure can be far slower, and a surface far faster. The rates aren't checked against measurements, and an error of 10 kJ/mol changes one 8-fold at 300 °C. The methods share their entropies, whose error can be tenfold too, and isn't in the spread.", "200 °C": {"log10_of_the_rate_per_s": {"ωB97M-V": 4.2, "PBE0-D3(BJ)": 2.7, "r²SCAN-D4": 1.6, "ωB97M(2)": 1.4, "CCSD(T)": 2.8}, "spread_across_methods_in_powers_of_ten": 2.8, "in_ωB97M-V": {"set_by": "the products' parting", "ΔH_kJ_per_mol": 129, "log10_of_the_prefactor_of_exp(−ΔH/RT)_per_s": 18.4}}, "300 °C": {"log10_of_the_rate_per_s": {"ωB97M-V": 6.7, "PBE0-D3(BJ)": 5.4, "r²SCAN-D4": 4.5, "ωB97M(2)": 4.4, "CCSD(T)": 5.5}, "spread_across_methods_in_powers_of_ten": 2.3, "in_ωB97M-V": {"set_by": "the products' parting", "ΔH_kJ_per_mol": 128, "log10_of_the_prefactor_of_exp(−ΔH/RT)_per_s": 18.4}}, "400 °C": {"log10_of_the_rate_per_s": {"ωB97M-V": 8.4, "PBE0-D3(BJ)": 7.3, "r²SCAN-D4": 6.6, "ωB97M(2)": 6.4, "CCSD(T)": 7.4}, "spread_across_methods_in_powers_of_ten": 2.0, "in_ωB97M-V": {"set_by": "the products' parting", "ΔH_kJ_per_mol": 127, "log10_of_the_prefactor_of_exp(−ΔH/RT)_per_s": 18.3}}}, "species": [{"species": "Cr(C2H4)(CO)5", "name": "pentacarbonyl(ethylene)chromium", "formula": "C7H4CrO5", "spin": "singlet", "spins_tried": ["singlet", "triplet", "quintet"], "starts_relaxed": {"by the learned potential": 34, "by DFT, until clearly higher": 3}, "in_PBE0-D3(BJ)": {"bonds_to_the_centre": [{"ligand": "C2H4", "count": 1, "binds": "by 2 of its 2 possible donor atoms", "distances_Å": {"Cr–C": [2.282, 2.282]}, "sum_of_those_bonds'_orders": 0.59, "ligand's_intrinsic_charge_e": -0.02}, {"ligand": "CO", "count": 1, "distances_Å": {"Cr–C": 1.85}, "bond_order": 0.91, "relaxed_force_constant_N_per_m": 279, "ligand's_intrinsic_charge_e": -0.06}, {"ligand": "CO", "count": 4, "distances_Å": {"Cr–C": 1.887}, "bond_order": 0.79, "relaxed_force_constant_N_per_m": 230, "ligand's_intrinsic_charge_e": -0.08}], "angles_degrees": {"C–Cr–C": [87, 90, 91, 174, 179], "C–Cr–C2H4": [89, 93, 180]}, "centre's_charge_e": {"intrinsic": 0.37, "Bader": 1.15}, "dipole_moment_D": 2.66, "highest_filled_level_eV": -6.81, "orbital_gap_eV": 5.54, "zero_point_energy_kJ_per_mol": 258.1, "entropy_at_298_K_J_per_mol_K": 485, "strongest_harmonic_infrared_bands_[cm⁻¹,km/mol]": [[472, 44], [710, 301], [718, 172], [2077, 4590], [2178, 197]], "atoms_Å": "Cr 0.000 0.000 0.000; C -0.726 0.990 1.924; C -1.634 1.289 0.936; H 0.014 1.718 2.226; H -0.937 0.209 2.643; H -1.617 2.258 0.453; H -2.567 0.746 0.867; C 1.000 -0.972 -1.216; O 1.616 -1.573 -1.966; C 0.969 1.565 -0.416; O 1.565 2.499 -0.681; C -1.184 0.352 -1.418; O -1.886 0.548 -2.294; C -0.993 -1.541 0.444; O -1.581 -2.483 0.699; C 1.296 -0.466 1.281; O 2.095 -0.763 2.038"}}, {"species": "Cr(C2H4)(CO)4", "name": "tetracarbonyl(ethylene)chromium", "formula": "C6H4CrO4", "spin": "singlet", "spins_tried": ["singlet", "triplet", "quintet"], "starts_relaxed": {"by the learned potential": 56, "by DFT, until clearly higher": 5}, "in_PBE0-D3(BJ)": {"bonds_to_the_centre": [{"ligand": "C2H4", "count": 1, "binds": "by 2 of its 2 possible donor atoms", "distances_Å": {"Cr–C": [2.189, 2.189]}, "sum_of_those_bonds'_orders": 0.69, "ligand's_intrinsic_charge_e": -0.14}, {"ligand": "CO", "count": 1, "distances_Å": {"Cr–C": 1.847}, "bond_order": 0.97, "relaxed_force_constant_N_per_m": 271, "ligand's_intrinsic_charge_e": -0.09}, {"ligand": "CO", "count": 1, "distances_Å": {"Cr–C": 1.814}, "bond_order": 1.09, "relaxed_force_constant_N_per_m": 304, "ligand's_intrinsic_charge_e": -0.1}, {"ligand": "CO", "count": 2, "distances_Å": {"Cr–C": 1.872}, "bond_order": 0.79, "relaxed_force_constant_N_per_m": 254, "ligand's_intrinsic_charge_e": -0.08}], "angles_degrees": {"C–Cr–C": [85, 86, 94, 167], "C–Cr–C2H4": [96, 111, 154]}, "centre's_charge_e": {"intrinsic": 0.49, "Bader": 1.16}, "dipole_moment_D": 3.56, "highest_filled_level_eV": -6.65, "orbital_gap_eV": 4.06, "zero_point_energy_kJ_per_mol": 233.2, "entropy_at_298_K_J_per_mol_K": 451, "strongest_harmonic_infrared_bands_[cm⁻¹,km/mol]": [[726, 85], [2038, 1186], [2064, 1926], [2073, 449], [2149, 360]], "atoms_Å": "Cr 0.000 0.000 0.000; C -0.584 0.135 2.106; C -1.339 1.043 1.383; H 0.265 0.458 2.694; H -1.013 -0.818 2.396; H -2.360 0.803 1.105; H -1.098 2.098 1.388; C 0.213 -1.031 -1.518; O 0.322 -1.682 -2.451; C 1.487 0.993 -0.304; O 2.420 1.642 -0.462; C 1.154 -1.232 0.809; O 1.914 -1.953 1.261; C -0.873 1.208 -1.133; O -1.337 1.961 -1.854"}}, {"species": "CO", "name": "carbon monoxide", "formula": "CO", "smiles": "[C-]#[O+]", "spin": "singlet"}], "notes_on_the_results": {"doubts": ["The DFT code warned of Cr(C2H4)(CO)5 in CCSD(T) (failed full ci check), so that method's value is less sure."]}, "run_times": ["search over shapes, conformers and spins, with the learned potential OrbMol-v2, 3 runs (2 to 17 atoms): 11 to 287 s each on 4 vCPUs (AMD EPYC, Intel Xeon).", "PBE0-D3(BJ) relaxations and vibrations, in the DFT code, 2 runs (15 to 17 atoms): 1,153 to 1,401 s each on 8 vCPUs (AMD EPYC).", "single points in four functionals, with PBE0's charges and bond orders, in the DFT code, 2 runs (15 to 17 atoms): 311 to 499 s each on 8 vCPUs (AMD EPYC).", "PBE0-D3(BJ) relaxations and vibrations, in the DFT code (2 atoms): 6 s on 4 vCPUs (AMD EPYC).", "single points in four functionals, with PBE0's charges and bond orders, in the DFT code (2 atoms): 9 s on 4 vCPUs (AMD EPYC).", "CCSD(T) in a triple-zeta basis, and MP2 in a quadruple-zeta one, in the DFT code (17 atoms): 33 s on one H200.", "CCSD(T) in a triple-zeta basis, and MP2 in a quadruple-zeta one, in the DFT code (15 atoms): 884 s on 16 vCPUs (AMD EPYC).", "CCSD(T) in a triple-zeta basis, and MP2 in a quadruple-zeta one, in the DFT code (2 atoms): 3 s on 4 vCPUs (AMD EPYC).", "PBE0-D3(BJ) single points of the two unrelaxed fragments, in the DFT code (15 atoms): 41 s on 8 vCPUs (AMD EPYC)."]}